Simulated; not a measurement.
{"formula": "C10H8Br2N2Pd", "space_group": "C2/c", "property": "band gap", "method": {"name": "HSE06, without phonons or spin–orbit coupling, but for the values that name the coupling", "program": "dft", "known_error": ""}, "notes": ["Coordinates of k are in the reciprocal axes of the conventional cell."], "values": {"band_gap_eV": 3.07, "gap_type": "direct", "valence_top_at": "Γ", "conduction_bottom_at": "Γ", "least_direct_gap_eV": 3.07, "band_gap_with_spin_orbit_eV": 3.03}, "structure": {"cell": {"a": 16.785, "b": 9.354, "c": 7.197, "beta": 110.89}, "sites": [["N", "8f", 0.0776, 0.0346, 0.3841], ["H", "8f", 0.0566, 0.3245, 0.8665], ["H", "8f", 0.1817, 0.151, 0.5544], ["H", "8f", 0.2001, 0.3065, 0.1214], ["H", "8f", 0.2321, 0.4359, 0.7881], ["Pd", "4e", 0, 0.2013, 0.25], ["C", "8f", 0.0425, 0.0962, 0.8258], ["C", "8f", 0.0857, 0.2206, 0.9101], ["C", "8f", 0.1568, 0.0437, 0.5182], ["C", "8f", 0.1668, 0.2102, 0.0526], ["C", "8f", 0.2037, 0.0765, 0.1048], ["Br", "8f", 0.0998, 0.3859, 0.4288]], "relaxed_in": "r²SCAN+rVV10", "starting_structure": "a measured one from the Crystallography Open Database"}, "ground_state": {"method": "r²SCAN+rVV10", "program": "dft", "energy_above_hull_meV_per_atom": 240, "band_gap_eV": 2.17, "magnetic_order": "none"}, "notes_on_the_results": {"notes": ["The conduction bands are as low at the zone-boundary point k = (0.5, 0.5, −0.5), to within 0.01 eV.", "The gap with spin–orbit coupling is HSE06's, less the 0.04 eV that the coupling takes from the gap in r²SCAN on this structure."]}, "run_times": {"this_property": ["HSE06 single point with band energies (46 atoms, 30 k-points, bands at 6 k-points): 52 s on 32 vCPUs (Intel Xeon).", "r²SCAN single point, 2 runs (46 atoms): 9 s (24 k-points) and 13 s (80 k-points) on 16 vCPUs (AMD EPYC).", "r²SCAN single point with band energies, 2 runs (46 atoms, 24 k-points): 13 s (bands at 24 k-points) and 19 s (bands at 64 k-points) on 16 vCPUs (AMD EPYC).", "r²SCAN+SOC single point with band energies (46 atoms, 24 k-points, with a search for the band edges over many further k-points): 29 s on 16 vCPUs (AMD EPYC).", "Together these used 50 vCPU-minutes.", "Of these, the runs added for a study of the band edges with spin–orbit coupling (methods run: r²SCAN, r²SCAN+SOC) used 22 vCPU-minutes.", "A calculation may also rest on runs that weren't added for it."]}}